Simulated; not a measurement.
{"formula": "Ag2SnF6", "space_group": "P4_2/mnm", "property": "shifts of the vibrations at Γ with pressure", "method": {"name": "harmonic modes at Γ, from force constants by perturbation theory in r²SCAN, in cells with 2% less and more volume, with the shape and atoms relaxed", "program": "The DFT code, with our own scripts for the modes and their slopes", "known_error": "In our tests on 14 insulators without moments, half of 62 measured slopes, all under 10 cm⁻¹ per GPa, were met within 0.4, and nine in ten within 1.1."}, "notes": ["A Grüneisen parameter is −d ln ν/d ln V, and a slope is that times the frequency over the bulk modulus, both at zero pressure and 0 K.", "A line whose frequency is imaginary or zero is given no shift.", "Under 50 cm⁻¹ neither a Grüneisen parameter nor a slope counts as a value, since a small error in the forces can change them much.", "In our tests, two codes' Grüneisen parameters differed by up to 0.15 for lines above 170 cm⁻¹, and mostly by up to 0.4 for those from 90 to 150, and none under 90 was compared. For a line near 90 cm⁻¹ that pressure softens fast, they were −5.9 and −4.4.", "Polar modes are taken at their transverse frequencies.", "A negative frequency is an imaginary one.", "The values leave out spin–orbit coupling.", "The remaining notes are on the crystal's structure and ground state.", "r²SCAN puts Cu's and Ag's filled d levels too high, so such a compound's gap is typically 1 to 2 eV too narrow, and can close."], "caution": "Some of these results are doubtful; see the notes after them.", "structure": {"cell": {"a": 5.289, "c": 10.532}, "sites": [["Ag", "4e", 0, 0, 0.3382], ["Sn", "2a", 0, 0, 0], ["F", "4f", 0.2639, 0.2639, 0], ["F", "8j", 0.3186, 0.3186, 0.3628]], "relaxed_in": "r²SCAN", "starting_structure": "a calculated one from the Alexandria database"}, "values": {"highest_mode_slope_cm-1_per_GPa": null, "highest_mode_gruneisen_parameter": null, "least_gruneisen_parameter_of_modes_from_50_cm-1": null, "modes": [{"frequency_cm-1": -32, "symmetry": "B1g", "allowed_in": "Raman", "gruneisen_parameter": null, "slope_cm-1_per_GPa": null, "kinetic_energy_and_motion": "F 100%; turns SnF₆ groups"}, {"frequency_cm-1": -25, "symmetry": "A2g", "allowed_in": "neither Raman nor infrared", "gruneisen_parameter": null, "slope_cm-1_per_GPa": null, "kinetic_energy_and_motion": "F 100%; turns SnF₆ groups"}, {"frequency_cm-1": 20, "symmetry": "Eg", "allowed_in": "Raman", "gruneisen_parameter": null, "slope_cm-1_per_GPa": null, "kinetic_energy_and_motion": "Ag 80%, F 20%"}, {"frequency_cm-1": 28, "symmetry": "Eu", "allowed_in": "infrared", "gruneisen_parameter": null, "slope_cm-1_per_GPa": null, "kinetic_energy_and_motion": "Ag 39%, Sn 34%, F 27%; shifts SnF₆ groups"}, {"frequency_cm-1": 63, "symmetry": "B1u", "allowed_in": "neither Raman nor infrared", "gruneisen_parameter": null, "slope_cm-1_per_GPa": null, "kinetic_energy_and_motion": "Ag 81%"}, {"frequency_cm-1": 68, "symmetry": "Eg", "allowed_in": "Raman", "gruneisen_parameter": null, "slope_cm-1_per_GPa": null, "kinetic_energy_and_motion": "Ag 61%, F 39%"}, {"frequency_cm-1": 82, "symmetry": "Eu", "allowed_in": "infrared", "gruneisen_parameter": null, "slope_cm-1_per_GPa": null, "kinetic_energy_and_motion": "Ag 52%, F 35%"}, {"frequency_cm-1": 97, "symmetry": "A1g", "allowed_in": "Raman", "gruneisen_parameter": null, "slope_cm-1_per_GPa": null, "kinetic_energy_and_motion": "Ag 99%"}, {"frequency_cm-1": 108, "symmetry": "Eg", "allowed_in": "Raman", "gruneisen_parameter": null, "slope_cm-1_per_GPa": null, "kinetic_energy_and_motion": "F 64%, Ag 36%; turns SnF₆ groups"}, {"frequency_cm-1": 109, "symmetry": "B2g", "allowed_in": "Raman", "gruneisen_parameter": null, "slope_cm-1_per_GPa": null, "kinetic_energy_and_motion": "Ag 97%"}, {"frequency_cm-1": 110, "symmetry": "Eu", "allowed_in": "infrared", "gruneisen_parameter": null, "slope_cm-1_per_GPa": null, "kinetic_energy_and_motion": "F 53%, Ag 39%"}, {"frequency_cm-1": 112, "symmetry": "B1u", "allowed_in": "neither Raman nor infrared", "gruneisen_parameter": null, "slope_cm-1_per_GPa": null, "kinetic_energy_and_motion": "Sn 53%, F 36%; shifts SnF₆ groups"}, {"frequency_cm-1": 128, "symmetry": "A2u", "allowed_in": "infrared", "gruneisen_parameter": null, "slope_cm-1_per_GPa": null, "kinetic_energy_and_motion": "Ag 52%, Sn 26%, F 23%"}, {"frequency_cm-1": 135, "symmetry": "A1u", "allowed_in": "neither Raman nor infrared", "gruneisen_parameter": null, "slope_cm-1_per_GPa": null, "kinetic_energy_and_motion": "F 100%; bends SnF₆ groups"}, {"frequency_cm-1": 141, "symmetry": "B2u", "allowed_in": "neither Raman nor infrared", "gruneisen_parameter": null, "slope_cm-1_per_GPa": null, "kinetic_energy_and_motion": "F 100%; bends SnF₆ groups"}, {"frequency_cm-1": 160, "symmetry": "Eg", "allowed_in": "Raman", "gruneisen_parameter": null, "slope_cm-1_per_GPa": null, "kinetic_energy_and_motion": "F 79%, Ag 21%; turns SnF₆ groups"}, {"frequency_cm-1": 176, "symmetry": "Eu", "allowed_in": "infrared", "gruneisen_parameter": null, "slope_cm-1_per_GPa": null, "kinetic_energy_and_motion": "F 56%, Sn 27%, Ag 17%; bends SnF₆ groups"}, {"frequency_cm-1": 215, "symmetry": "Eu", "allowed_in": "infrared", "gruneisen_parameter": null, "slope_cm-1_per_GPa": null, "kinetic_energy_and_motion": "F 66%, Sn 33%; bends SnF₆ groups"}, {"frequency_cm-1": 218, "symmetry": "B1g", "allowed_in": "Raman", "gruneisen_parameter": null, "slope_cm-1_per_GPa": null, "kinetic_energy_and_motion": "F 100%; bends SnF₆ groups"}, {"frequency_cm-1": 221, "symmetry": "A2g", "allowed_in": "neither Raman nor infrared", "gruneisen_parameter": null, "slope_cm-1_per_GPa": null, "kinetic_energy_and_motion": "F 100%; bends SnF₆ groups"}, {"frequency_cm-1": 222, "symmetry": "B1u", "allowed_in": "neither Raman nor infrared", "gruneisen_parameter": null, "slope_cm-1_per_GPa": null, "kinetic_energy_and_motion": "F 92%; bends SnF₆ groups"}, {"frequency_cm-1": 223, "symmetry": "Eu", "allowed_in": "infrared", "gruneisen_parameter": null, "slope_cm-1_per_GPa": null, "kinetic_energy_and_motion": "F 77%, Sn 20%; bends SnF₆ groups"}, {"frequency_cm-1": 234, "symmetry": "A2u", "allowed_in": "infrared", "gruneisen_parameter": null, "slope_cm-1_per_GPa": null, "kinetic_energy_and_motion": "F 94%; bends SnF₆ groups"}, {"frequency_cm-1": 235, "symmetry": "Eg", "allowed_in": "Raman", "gruneisen_parameter": null, "slope_cm-1_per_GPa": null, "kinetic_energy_and_motion": "F 99%; bends SnF₆ groups"}, {"frequency_cm-1": 262, "symmetry": "A1g", "allowed_in": "Raman", "gruneisen_parameter": null, "slope_cm-1_per_GPa": null, "kinetic_energy_and_motion": "F 99%; bends SnF₆ groups"}, {"frequency_cm-1": 266, "symmetry": "A2u", "allowed_in": "infrared", "gruneisen_parameter": null, "slope_cm-1_per_GPa": null, "kinetic_energy_and_motion": "F 78%, Sn 22%; bends SnF₆ groups"}, {"frequency_cm-1": 285, "symmetry": "B1u", "allowed_in": "neither Raman nor infrared", "gruneisen_parameter": null, "slope_cm-1_per_GPa": null, "kinetic_energy_and_motion": "F 85%; bends SnF₆ groups"}, {"frequency_cm-1": 300, "symmetry": "B2g", "allowed_in": "Raman", "gruneisen_parameter": null, "slope_cm-1_per_GPa": null, "kinetic_energy_and_motion": "F 97%; bends SnF₆ groups"}, {"frequency_cm-1": 445, "symmetry": "A1g", "allowed_in": "Raman", "gruneisen_parameter": null, "slope_cm-1_per_GPa": null, "kinetic_energy_and_motion": "F 100%; stretches Sn–F antisymmetrically"}, {"frequency_cm-1": 447, "symmetry": "B2g", "allowed_in": "Raman", "gruneisen_parameter": null, "slope_cm-1_per_GPa": null, "kinetic_energy_and_motion": "F 100%; stretches Sn–F antisymmetrically"}, {"frequency_cm-1": 452, "symmetry": "Eg", "allowed_in": "Raman", "gruneisen_parameter": null, "slope_cm-1_per_GPa": null, "kinetic_energy_and_motion": "F 100%; stretches Sn–F antisymmetrically"}, {"frequency_cm-1": 520, "symmetry": "Eu", "allowed_in": "infrared", "gruneisen_parameter": null, "slope_cm-1_per_GPa": null, "kinetic_energy_and_motion": "F 81%, Sn 19%; stretches Sn–F antisymmetrically"}, {"frequency_cm-1": 527, "symmetry": "A2u", "allowed_in": "infrared", "gruneisen_parameter": null, "slope_cm-1_per_GPa": null, "kinetic_energy_and_motion": "F 80%, Sn 20%; stretches Sn–F antisymmetrically"}, {"frequency_cm-1": 532, "symmetry": "Eu", "allowed_in": "infrared", "gruneisen_parameter": null, "slope_cm-1_per_GPa": null, "kinetic_energy_and_motion": "F 81%, Sn 19%; stretches Sn–F antisymmetrically"}, {"frequency_cm-1": 558, "symmetry": "A1g", "allowed_in": "Raman", "gruneisen_parameter": null, "slope_cm-1_per_GPa": null, "kinetic_energy_and_motion": "F 100%; stretches Sn–F symmetrically"}, {"frequency_cm-1": 558, "symmetry": "B2g", "allowed_in": "Raman", "gruneisen_parameter": null, "slope_cm-1_per_GPa": null, "kinetic_energy_and_motion": "F 100%; stretches Sn–F symmetrically"}, {"frequency_cm-1": 567, "symmetry": "B1u", "allowed_in": "neither Raman nor infrared", "gruneisen_parameter": null, "slope_cm-1_per_GPa": null, "kinetic_energy_and_motion": "F 77%, Sn 23%; stretches Sn–F antisymmetrically"}], "bulk_modulus_GPa": 49, "percent_change_of_axes_for_1_percent_of_volume": {"a": 0.51, "c": -0.01}}, "ground_state": {"method": "r²SCAN", "program": "dft", "energy_above_hull_meV_per_atom": 9, "magnetic_order": "none"}, "notes_on_the_results": {"notes": ["The line at 20 cm⁻¹ would turn imaginary within the range of volume, so its slope holds only close to the relaxed crystal.", "An imaginary frequency means that in r²SCAN the crystal would distort along that vibration. Moving the atoms along the vibration at 32i cm⁻¹ would lower the space group to Pnnm.", "No shift counts as a value, since the structure is unstable as calculated.", "Its harmonic spectrum, by frozen waves, has a mode of 32i cm⁻¹ at Γ, so the crystal may distort at 0 K, and all of this is for the undistorted structure.", "The remaining notes are on the crystal's structure and ground state.", "The crystal lies 9 meV per atom above another structure of this formula, one from our own calculations in space group C2/m."]}, "run_times": {"this_property": ["r²SCAN relaxation in a fixed cell, 7 runs (18 atoms, 128 k-points): from 7 s (1 step) to 12 s (3 steps) on 16 vCPUs (AMD EPYC), summing to 71 s.", "r²SCAN DFPT Γ-point phonons with their ground state, 3 runs (18 atoms, 75 k-points): 33 to 38 s each on 16 vCPUs (AMD EPYC), summing to 1.8 min.", "Together these used 47 vCPU-minutes."]}}